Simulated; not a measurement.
{"formula": "V3MnFe2", "space_group": "P4/mmm", "property": "Bader charges", "method": {"name": "r²SCAN, with Bader's analysis of the density", "program": "our DFT code", "known_error": "In our tests on over 100 crystals, our DFT code's and VASP's mean charges of an element differed by 0.01 e in the median, and by about 0.3 e at most, in perchlorates, where our DFT code's match a calculation with all the electrons."}, "notes": ["Sites are numbered by element in the order of the structure's list, and are given only where an element's atoms differ by 0.05 e or more.", "A Bader charge is not an oxidation state: in a salt it's usually smaller, and in an alloy it also counts how the atoms share the space.", "Our own script averages the atoms' charges, and gives any maximum of the density on a bond between two like atoms of a non-metal or metalloid to those atoms.", "Electrons between the atoms, as in an electride, count as an atom's unless the density has a maximum there.", "The remaining notes are on the crystal's structure and ground state.", "r²SCAN puts the magnetic metals Cr, Fe and Co too low in energy beside many of their compounds, so one that has been made can seem unstable, most of all where that element is among its competing phases.", "r²SCAN can give a metal moments that are too large, or that the real one lacks, and can choose the wrong order.", "r²SCAN's large moments on V made several metals' volumes over 5% too large in our tests."], "values": {"mean_charges_e": {"V": 0.71, "Mn": -0.56, "Fe": -0.79}, "charges_of_unlike_sites_e": {"V1": 0.78, "V2": 0.68}, "mean_basin_volumes_Å3": {"V": 11.2, "Mn": 14.9, "Fe": 15.1}}, "structure": {"cell": {"a": 2.969, "c": 8.936}, "sites": [["V", "1a", 0, 0, 0], ["V", "2g", 0, 0, 0.3297], ["Mn", "1d", 0.5, 0.5, 0.5], ["Fe", "2h", 0.5, 0.5, 0.167]], "relaxed_in": "r²SCAN", "starting_structure": "a calculated one from the Alexandria database"}, "ground_state": {"method": "r²SCAN", "program": "our DFT code", "energy_above_hull_meV_per_atom": 29, "magnetic_order": "ferrimagnetic"}, "run_times": {"this_property": ["Our DFT code, r²SCAN single point with Bader charges (6 atoms, 1,152 k-points, spin-polarised): 62 s on 4 vCPUs (AMD EPYC)."]}}